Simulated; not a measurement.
{"material": "amorphous Al₀.₆Mg₀.₄O₁.₃ on monolayer WS₂", "family": "amorphous insulators on monolayer channels", "design": {"channel": "WS2", "host": "Al", "guest": "Mg", "share": 0.4, "nitrogen": 0}, "what": "one periodic stack of amorphous Al₀.₆Mg₀.₄O₁.₃ and monolayer WS₂, with two interfaces", "formula": "Al36Mg24W12H8O82S24", "method": "A stack is periodic, with one perfect trigonal prismatic sheet of 12 formula units between the two faces of a film of the insulator. The film was melted and quenched alone by the learned potential PET-MAD, with every mass set to 25 u, and four hydrogens on each face, which extra anions balance (two H₂O in an oxide). Restraints kept it within 21 Å, the anions apart, and each hydrogen on an anion near its face. That potential, with D3's dispersion, laid the sheet on the film and set the stack's height. Then r²SCAN+rVV10 relaxed its atoms for up to about eight steps at Γ, and r²SCAN at one other k-point lined up the sheet and the film's middle by the potentials at their atoms. The insulator's edges are medians over 6 cells of the glass alone, which PET-MAD quenched and r²SCAN relaxed. They are from PBE0 with 1/ε∞ of exact exchange, in one snapshot of PET-MAD's zero-point and 300 K vibrations. The sheet is cut from the 2H crystal, as r²SCAN+rVV10 relaxes that. Its edges are the free sheet's in HSE06, each moved as spin–orbit coupling moves r²SCAN's. The code is our DFT code, but for the crystal, the spin–orbit shifts and the glass's ε∞, which are VASP's.", "check_against_measurements": {"summary": "This method failed its check, against 20 barriers for holes by photoemission on MoS₂ and WS₂ of one or more layers. A change of insulator was 1.31 eV off (root mean square), where 0.5 was allowed and predicting no change gives 1.28. The values were 1.0 eV off, and the worst, one each of TiO₂ and ZnO, 2.5 eV. Three changes of channel on silica were 0.95 eV off, against 0.57. Six conduction edges by internal photoemission were from 0.4 eV too low to 1.4 eV too high. These figures are from before hydrogen was tethered to the anions in the melt. The channel's gap, which the barrier for electrons subtracts, is unchecked, as are the density, the permittivity and the bonds.", "properties": {}}, "caveats": ["The barriers rest on the dipoles of the film's faces, which the potential and the assumed amount of hydrogen set, and the standard errors leave that out. The potential feels no long-range field, and nothing keeps a film unpolarised. So a stack's barriers are for the film's middle, between faces whose own can differ by 2 eV. An insulator that is grown on a sheet may meet it quite differently, and its screening of the sheet's gap isn't included.", "A stack has a gap if r²SCAN gives it over 0.3 eV at its one k-point. The others are averaged in, and the mean is unsound if they are the majority.", "By our own rule, a cell is partly crystallised if its cations' strongest Bragg peak is over half a perfect crystal's. Glassy ones have 0.15 to 0.4 of it, and some lie between.", "The hybrid's gaps of these glasses can miss those of real films by about 2 eV either way. Silica's is 9.9 eV against a measured 8.9 (Afanas'ev and Stesmans, 2000).", "The quick quench leaves defects in some films, such as molecules of water, or silicon with under four anions."], "against_photoemission": "This very pair wasn't compared. In the check's Al₂O₃ on monolayer WS₂, the barrier for holes is 0.32 eV above one group's measured value. This design may miss by another amount.", "this_stack": {"electron_barrier_ev": 2.618, "hole_barrier_ev": 2.15, "r2scan_gap_at_one_k_point_ev": 2.231}, "mean_of_all_stacks": {"electron_barrier_ev": 2.429, "hole_barrier_ev": 2.337, "percent_with_a_gap": 100.0}, "partly_crystallised": false, "strongest_bragg_peak_of_the_cations": 0.182, "closest_pair_across_without_hydrogen": {"atoms": "S–O", "angstrom": 2.91}, "hydrogens_on_no_anion": 0, "oxygens_with_two_or_more_hydrogens": 1, "quench_ps": 14.7, "structure_from_learned_potential": {"lattice_angstrom": [[10.97, 0.0, 0.0], [-5.485, 9.5, 0.0], [0.0, 0.0, 24.663]], "sites_fractional": [["W", 0.1852, 0.6693, 0.0644], ["S", 0.8515, 0.338, 0.9996], ["S", 0.8507, 0.3346, 0.1265], ["W", 0.3524, 0.002, 0.0629], ["S", 0.0194, 0.6687, 0.0015], ["S", 0.0174, 0.6696, 0.1276], ["W", 0.1837, 0.1701, 0.0619], ["S", 0.8512, 0.8339, 0.0001], ["S", 0.8502, 0.8367, 0.1262], ["W", 0.3502, 0.5025, 0.0635], ["S", 0.0162, 0.1688, 0.9984], ["S", 0.0162, 0.1681, 0.125], ["W", 0.5172, 0.8358, 0.0627], ["S", 0.1844, 0.5036, 0.0001], ["S", 0.1829, 0.5007, 0.1272], ["W", 0.5168, 0.3355, 0.0633], ["S", 0.1839, 0.0014, 0.9996], ["S", 0.1857, 0.0047, 0.1246], ["W", 0.6837, 0.6685, 0.0635], ["S", 0.351, 0.3372, 0.9999], ["S", 0.3491, 0.3346, 0.1263], ["W", 0.85, 0.0018, 0.0622], ["S", 0.5173, 0.6684, 0.9999], ["S", 0.5173, 0.6702, 0.1266], ["W", 0.6845, 0.1693, 0.0625], ["S", 0.3499, 0.8344, 0.9998], ["S", 0.353, 0.837, 0.1269], ["W", 0.8511, 0.5025, 0.0639], ["S", 0.5174, 0.1694, 0.9997], ["S", 0.5182, 0.1693, 0.1263], ["W", 0.0171, 0.8347, 0.0633], ["S", 0.6844, 0.5022, 0.0005], ["S", 0.6832, 0.5018, 0.1269], ["W", 0.0172, 0.336, 0.0627], ["S", 0.6839, 0.0021, 0.9987], ["S", 0.6841, 0.0024, 0.1255], ["O", 0.5542, 0.591, 0.8688], ["Al", 0.3584, 0.6697, 0.7888], ["O", 0.3611, 0.6947, 0.4643], ["Mg", 0.9255, 0.7813, 0.8358], ["O", 0.4413, 0.745, 0.3566], ["O", 0.1465, 0.9367, 0.3972], ["O", 0.5449, 0.401, 0.796], ["O", 0.0405, 0.7346, 0.6001], ["Al", 0.0157, 0.2452, 0.6475], ["O", 0.4045, 0.5183, 0.3995], ["O", 0.8123, 0.4617, 0.6194], ["O", 0.6872, 0.6741, 0.3314], ["Al", 0.6945, 0.0543, 0.2691], ["Mg", 0.0866, 0.1165, 0.755], ["Al", 0.7083, 0.1697, 0.3818], ["O", 0.5622, 0.7336, 0.5458], ["Mg", 0.5251, 0.2073, 0.4391], ["Al", 0.8578, 0.0185, 0.3736], ["O", 0.8806, 0.9874, 0.7277], ["O", 0.2606, 0.7824, 0.2732], ["O", 0.8803, 0.3238, 0.3658], ["O", 0.5397, 0.9042, 0.2542], ["O", 0.5304, 0.8198, 0.8247], ["Mg", 0.5114, 0.2363, 0.3008], ["O", 0.813, 0.8765, 0.8679], ["Al", 0.143, 0.7995, 0.7514], ["Al", 0.7892, 0.2777, 0.8043], ["Al", 0.2199, 0.0714, 0.4478], ["O", 0.434, 0.9076, 0.5289], ["O", 0.5999, 0.9668, 0.7314], ["O", 0.5423, 0.1423, 0.8028], ["O", 0.4677, 0.5922, 0.7639], ["O", 0.2854, 0.9846, 0.5918], ["Al", 0.1025, 0.6648, 0.307], ["O", 0.4255, 0.3594, 0.3102], ["O", 0.4295, 0.2687, 0.8864], ["Al", 0.8274, 0.642, 0.3347], ["Al", 0.7143, 0.4223, 0.5502], ["O", 0.708, 0.2238, 0.2691], ["O", 0.1353, 0.2418, 0.6937], ["O", 0.198, 0.517, 0.7448], ["O", 0.3673, 0.0957, 0.4848], ["O", 0.6279, 0.3902, 0.4734], ["Mg", 0.5118, 0.555, 0.2928], ["O", 0.3353, 0.26, 0.6024], ["O", 0.9797, 0.3897, 0.8141], ["O", 0.1663, 0.3668, 0.3449], ["O", 0.0405, 0.4903, 0.2812], ["Al", 0.4244, 0.0589, 0.5454], ["Mg", 0.3186, 0.4154, 0.7135], ["Mg", 0.9016, 0.0103, 0.4805], ["Al", 0.2062, 0.8326, 0.6342], ["O", 0.7538, 0.1079, 0.8237], ["O", 0.6012, 0.2033, 0.5577], ["Al", 0.656, 0.7609, 0.8341], ["Al", 0.2455, 0.5154, 0.4987], ["Al", 0.7491, 0.0062, 0.6946], ["O", 0.3478, 0.5802, 0.2687], ["O", 0.0922, 0.0389, 0.4977], ["O", 0.5018, 0.4024, 0.6883], ["O", 0.9948, 0.1263, 0.5934], ["Al", 0.4212, 0.4613, 0.819], ["Al", 0.9136, 0.6308, 0.6506], ["Mg", 0.6266, 0.5664, 0.7343], ["Mg", 0.9988, 0.4934, 0.5739], ["Mg", 0.425, 0.9429, 0.7023], ["O", 0.192, 0.6022, 0.5446], ["O", 0.233, 0.9345, 0.6954], ["O", 0.8424, 0.8518, 0.5458], ["Mg", 0.8669, 0.067, 0.8697], ["O", 0.7629, 0.0468, 0.5299], ["Mg", 0.7284, 0.2726, 0.6611], ["Al", 0.2753, 0.7629, 0.5077], ["Mg", 0.4939, 0.7484, 0.6157], ["O", 0.0538, 0.2026, 0.8438], ["O", 0.6952, 0.8986, 0.6365], ["Al", 0.7344, 0.191, 0.5165], ["Mg", 0.5556, 0.2807, 0.7361], ["O", 0.7575, 0.894, 0.4242], ["O", 0.0423, 0.9811, 0.2291], ["Mg", 0.3408, 0.1265, 0.6504], ["Al", 0.8479, 0.3747, 0.2991], ["O", 0.3113, 0.0528, 0.2824], ["Al", 0.994, 0.1143, 0.2592], ["O", 0.7446, 0.3597, 0.8573], ["O", 0.0617, 0.4177, 0.6313], ["O", 0.6653, 0.1347, 0.4512], ["O", 0.2903, 0.3919, 0.5146], ["O", 0.8184, 0.6936, 0.6864], ["Al", 0.1463, 0.3916, 0.8072], ["Mg", 0.5804, 0.8779, 0.4949], ["Al", 0.5794, 0.9942, 0.8001], ["O", 0.9599, 0.158, 0.4209], ["Al", 0.3001, 0.6186, 0.3983], ["Mg", 0.9343, 0.528, 0.8581], ["O", 0.2633, 0.3189, 0.7875], ["Mg", 0.2243, 0.5756, 0.6633], ["O", 0.8358, 0.1754, 0.667], ["Al", 0.1741, 0.4319, 0.2763], ["O", 0.5693, 0.1949, 0.3662], ["O", 0.3369, 0.781, 0.6449], ["Mg", 0.9987, 0.5071, 0.7478], ["O", 0.7772, 0.4824, 0.3052], ["O", 0.1337, 0.7785, 0.4823], ["O", 0.888, 0.6478, 0.4057], ["Mg", 0.0087, 0.8196, 0.5339], ["Al", 0.4134, 0.7632, 0.2876], ["O", 0.0222, 0.6668, 0.7997], ["O", 0.5196, 0.1483, 0.678], ["Al", 0.3209, 0.3536, 0.3649], ["O", 0.3148, 0.24, 0.4157], ["Mg", 0.118, 0.9628, 0.3205], ["O", 0.3131, 0.8047, 0.7679], ["O", 0.7784, 0.3518, 0.7401], ["O", 0.9028, 0.662, 0.8962], ["O", 0.3898, 0.545, 0.6434], ["O", 0.7316, 0.0487, 0.3416], ["Mg", 0.1813, 0.2029, 0.5524], ["Al", 0.5649, 0.2907, 0.8442], ["Al", 0.0823, 0.757, 0.4139], ["Al", 0.758, 0.5644, 0.4563], ["O", 0.6373, 0.6263, 0.4631], ["O", 0.752, 0.7219, 0.7844], ["O", 0.0041, 0.7514, 0.3097], ["Al", 0.457, 0.4326, 0.6203], ["O", 0.6002, 0.503, 0.5726], ["O", 0.1218, 0.2801, 0.2412], ["Mg", 0.4525, 0.43, 0.4684], ["O", 0.8328, 0.061, 0.234], ["Mg", 0.6006, 0.7116, 0.3957], ["Al", 0.821, 0.9786, 0.5843], ["Al", 0.0323, 0.3286, 0.396], ["O", 0.2917, 0.5307, 0.8425], ["O", 0.9846, 0.0366, 0.3242], ["Al", 0.6835, 0.6756, 0.5356], ["O", 0.0596, 0.6599, 0.6943], ["O", 0.8488, 0.3703, 0.5251], ["O", 0.829, 0.6144, 0.5217], ["O", 0.1447, 0.4685, 0.4377], ["O", 0.0452, 0.9033, 0.7695], ["Al", 0.8777, 0.8292, 0.7347], ["O", 0.1598, 0.6719, 0.3753], ["H", 0.2902, 0.8846, 0.2733], ["H", 0.1057, 0.0063, 0.1972], ["H", 0.954, 0.9018, 0.216], ["H", 0.2999, 0.0705, 0.245], ["H", 0.135, 0.202, 0.8587], ["H", 0.5117, 0.5973, 0.9022], ["H", 0.8248, 0.635, 0.9203], ["H", 0.4158, 0.2295, 0.9221]]}, "structure_after_r2scan": {"lattice_angstrom": [[10.97, 0.0, 0.0], [-5.485, 9.5, 0.0], [0.0, 0.0, 24.663]], "sites_fractional": [["W", 0.1728, 0.618, 0.0683], ["S", 0.8385, 0.2846, 0.0042], ["S", 0.8391, 0.2835, 0.1319], ["W", 0.3403, 0.9507, 0.0676], ["S", 0.0061, 0.616, 0.005], ["S", 0.0056, 0.6177, 0.1321], ["W", 0.1719, 0.1182, 0.0669], ["S", 0.8377, 0.783, 0.0044], ["S", 0.8384, 0.7846, 0.1314], ["W", 0.338, 0.4505, 0.0686], ["S", 0.0045, 0.1182, 0.0031], ["S", 0.0043, 0.1177, 0.1297], ["W", 0.5055, 0.7847, 0.0676], ["S", 0.1728, 0.4518, 0.0043], ["S", 0.1712, 0.451, 0.1318], ["W", 0.5049, 0.2841, 0.068], ["S", 0.1721, 0.9499, 0.0038], ["S", 0.1732, 0.9511, 0.1298], ["W", 0.6718, 0.6168, 0.0683], ["S", 0.3386, 0.2856, 0.0047], ["S", 0.3374, 0.2829, 0.1319], ["W", 0.8375, 0.9506, 0.067], ["S", 0.5048, 0.6166, 0.0048], ["S", 0.5055, 0.6182, 0.1318], ["W", 0.6725, 0.1172, 0.068], ["S", 0.3386, 0.7837, 0.0039], ["S", 0.3402, 0.7848, 0.1317], ["W", 0.8387, 0.4504, 0.0684], ["S", 0.5061, 0.1181, 0.0043], ["S", 0.5058, 0.1173, 0.1317], ["W", 0.0046, 0.7829, 0.0676], ["S", 0.6721, 0.4506, 0.0045], ["S", 0.6715, 0.4501, 0.1321], ["W", 0.0053, 0.285, 0.0676], ["S", 0.6715, 0.9512, 0.0033], ["S", 0.6719, 0.9499, 0.1311], ["O", 0.5616, 0.6108, 0.8697], ["Al", 0.3697, 0.6933, 0.7881], ["O", 0.3598, 0.7016, 0.46], ["Mg", 0.9359, 0.7992, 0.8358], ["O", 0.4365, 0.7466, 0.3509], ["O", 0.1447, 0.9435, 0.3964], ["O", 0.5562, 0.4217, 0.7985], ["O", 0.0452, 0.7485, 0.5985], ["Al", 0.0197, 0.2619, 0.6476], ["O", 0.4037, 0.5251, 0.3949], ["O", 0.8166, 0.4777, 0.6186], ["O", 0.6865, 0.6865, 0.3319], ["Al", 0.6866, 0.0607, 0.2677], ["Mg", 0.0862, 0.13, 0.7545], ["Al", 0.7053, 0.1785, 0.3804], ["O", 0.5659, 0.7493, 0.5431], ["Mg", 0.5258, 0.2176, 0.4382], ["Al", 0.8488, 0.0235, 0.373], ["O", 0.8826, 0.0009, 0.7278], ["O", 0.2529, 0.7889, 0.2693], ["O", 0.877, 0.3304, 0.363], ["O", 0.5321, 0.9121, 0.2506], ["O", 0.541, 0.8419, 0.8258], ["Mg", 0.5077, 0.2459, 0.2998], ["O", 0.8205, 0.89, 0.8695], ["Al", 0.1514, 0.8183, 0.7506], ["Al", 0.8032, 0.2989, 0.8036], ["Al", 0.219, 0.0793, 0.4467], ["O", 0.4383, 0.9195, 0.5252], ["O", 0.6056, 0.9836, 0.7314], ["O", 0.5505, 0.1611, 0.8035], ["O", 0.4828, 0.619, 0.7637], ["O", 0.2915, 0.9978, 0.5909], ["Al", 0.0955, 0.671, 0.3038], ["O", 0.4216, 0.3686, 0.3078], ["O", 0.4528, 0.2779, 0.894], ["Al", 0.8249, 0.6517, 0.3334], ["Al", 0.7181, 0.4368, 0.5494], ["O", 0.7034, 0.2315, 0.2666], ["O", 0.1364, 0.2639, 0.6965], ["O", 0.2105, 0.5387, 0.743], ["O", 0.367, 0.1063, 0.4836], ["O", 0.6285, 0.401, 0.4715], ["Mg", 0.5017, 0.5683, 0.2988], ["O", 0.3382, 0.2759, 0.6038], ["O", 0.9936, 0.4088, 0.8128], ["O", 0.1621, 0.3729, 0.3421], ["O", 0.0352, 0.4956, 0.2781], ["Al", 0.4271, 0.069, 0.5433], ["Mg", 0.3273, 0.4328, 0.7124], ["Mg", 0.904, 0.025, 0.4799], ["Al", 0.2102, 0.8459, 0.6339], ["O", 0.7639, 0.1279, 0.8221], ["O", 0.602, 0.2159, 0.5553], ["Al", 0.6643, 0.7791, 0.8339], ["Al", 0.2457, 0.524, 0.4954], ["Al", 0.7528, 0.0207, 0.6938], ["O", 0.3378, 0.5849, 0.2644], ["O", 0.0927, 0.0488, 0.4967], ["O", 0.5099, 0.4211, 0.6889], ["O", 0.0008, 0.1399, 0.5947], ["Al", 0.4349, 0.4877, 0.8177], ["Al", 0.9187, 0.6468, 0.6495], ["Mg", 0.6369, 0.5864, 0.7334], ["Mg", 0.0032, 0.5093, 0.5726], ["Mg", 0.432, 0.9596, 0.7015], ["O", 0.1961, 0.6122, 0.5421], ["O", 0.2402, 0.9514, 0.6944], ["O", 0.8449, 0.8652, 0.5451], ["Mg", 0.8787, 0.08, 0.8627], ["O", 0.7705, 0.0648, 0.5297], ["Mg", 0.7358, 0.2906, 0.6618], ["Al", 0.2797, 0.7728, 0.5052], ["Mg", 0.4993, 0.7638, 0.6133], ["O", 0.0615, 0.2081, 0.8339], ["O", 0.6992, 0.9134, 0.6357], ["Al", 0.7376, 0.2057, 0.5156], ["Mg", 0.5618, 0.2976, 0.7372], ["O", 0.7469, 0.9059, 0.4258], ["O", 0.0357, 0.9768, 0.2322], ["Mg", 0.349, 0.1406, 0.6493], ["Al", 0.8436, 0.3822, 0.2968], ["O", 0.3078, 0.0623, 0.2818], ["Al", 0.9832, 0.1129, 0.2583], ["O", 0.7601, 0.381, 0.8568], ["O", 0.0651, 0.4339, 0.6308], ["O", 0.6677, 0.1466, 0.4503], ["O", 0.2912, 0.4009, 0.5116], ["O", 0.8247, 0.71, 0.6859], ["Al", 0.1604, 0.4145, 0.8033], ["Mg", 0.5918, 0.8973, 0.4919], ["Al", 0.5878, 0.0145, 0.7999], ["O", 0.9561, 0.1653, 0.4183], ["Al", 0.2961, 0.6254, 0.3945], ["Mg", 0.9492, 0.5491, 0.8572], ["O", 0.2813, 0.3455, 0.7875], ["Mg", 0.2323, 0.5905, 0.6611], ["O", 0.8395, 0.19, 0.6665], ["Al", 0.1668, 0.4344, 0.2732], ["O", 0.5666, 0.2036, 0.3649], ["O", 0.3429, 0.7963, 0.6437], ["Mg", 0.0085, 0.5263, 0.746], ["O", 0.7773, 0.4931, 0.3036], ["O", 0.1362, 0.7871, 0.4808], ["O", 0.8886, 0.6585, 0.404], ["Mg", 0.0107, 0.8314, 0.5324], ["Al", 0.4047, 0.7684, 0.2827], ["O", 0.0306, 0.6844, 0.7982], ["O", 0.5272, 0.1665, 0.6785], ["Al", 0.3152, 0.3573, 0.3626], ["O", 0.3098, 0.2455, 0.4133], ["Mg", 0.1166, 0.9725, 0.3207], ["O", 0.3217, 0.825, 0.768], ["O", 0.7888, 0.3715, 0.74], ["O", 0.9288, 0.688, 0.8978], ["O", 0.3973, 0.561, 0.6423], ["O", 0.7236, 0.0541, 0.34], ["Mg", 0.186, 0.2147, 0.5522], ["Al", 0.5791, 0.3107, 0.8454], ["Al", 0.0822, 0.7641, 0.4128], ["Al", 0.7582, 0.5747, 0.4547], ["O", 0.6371, 0.636, 0.4614], ["O", 0.7618, 0.7391, 0.785], ["O", 0.9998, 0.7612, 0.3063], ["Al", 0.4642, 0.4482, 0.6203], ["O", 0.6042, 0.5168, 0.5717], ["O", 0.112, 0.2783, 0.2398], ["Mg", 0.4532, 0.4398, 0.4656], ["O", 0.823, 0.0626, 0.2325], ["Mg", 0.597, 0.7214, 0.3961], ["Al", 0.8264, 0.9936, 0.5841], ["Al", 0.029, 0.3359, 0.3933], ["O", 0.3012, 0.5536, 0.8411], ["O", 0.9741, 0.0377, 0.3236], ["Al", 0.6854, 0.689, 0.534], ["O", 0.0672, 0.68, 0.6927], ["O", 0.8518, 0.3849, 0.5243], ["O", 0.8306, 0.6275, 0.5197], ["O", 0.1432, 0.4755, 0.4346], ["O", 0.0525, 0.9206, 0.7687], ["Al", 0.8847, 0.8451, 0.7344], ["O", 0.1565, 0.6796, 0.3719], ["H", 0.2832, 0.8912, 0.2701], ["H", 0.0918, 0.9859, 0.1998], ["H", 0.9567, 0.881, 0.2314], ["H", 0.2946, 0.0862, 0.2455], ["H", 0.1474, 0.2149, 0.8475], ["H", 0.5125, 0.6193, 0.9007], ["H", 0.8511, 0.6667, 0.9215], ["H", 0.4121, 0.1928, 0.915]]}, "definitions": "The barrier for holes is the channel's valence edge less the insulator's, and that for electrons is the insulator's conduction edge less the channel's. By our own rule, the glass's valence edge passes over one filled level for every 20 anions, which in oxides usually puts it 0.2 to 0.7 eV under the highest, and with nitrogen can put it further. Its conduction edge passes over up to as many empty levels that are spread over fewer than ten atoms.", "run_times": ["r²SCAN and HSE06 on the channel in our DFT code, 2 runs (3 to 12 atoms): 22 to 28 s each on 16 vCPUs (AMD EPYC, Intel Xeon).", "melt, quench and vibrations of the glass with PET-MAD, 6 runs (131 atoms): 1,795 to 3,274 s each on 4 vCPUs (AMD EPYC, Intel Xeon).", "r²SCAN relaxation of the glass in our DFT code, 6 runs (131 atoms): 74 to 202 s each on 16 vCPUs (AMD EPYC, Intel Xeon).", "levels of the glass in our DFT code, once with HSE06 and twice with dielectric-dependent PBE0, 6 runs (131 atoms): 227 to 406 s each on 16 vCPUs (AMD EPYC).", "melt and quench of the film with PET-MAD, 16 runs (150 atoms): 1,201 to 4,047 s each on 4 vCPUs (AMD EPYC, Intel Xeon).", "relaxation of the sheet on the film with PET-MAD and D3, 16 runs (186 atoms): 597 to 1,230 s each on 4 vCPUs (AMD EPYC).", "r²SCAN+rVV10 relaxation of the stack in our DFT code, 16 runs (186 atoms): 49 to 216 s each on 16 vCPUs (AMD EPYC, Intel Xeon)."]}